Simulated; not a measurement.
{"formula": "Rb2PaPu2S6", "space_group": "C2/m", "property": "band gap", "method": {"name": "HSE06, without phonons or spin–orbit coupling", "program": "dft", "known_error": "We have no test on such magnets, and in our tests on four magnetic dioxides of actinides HSE06 missed the measured gap by 0.3 eV on average."}, "notes": ["Whether the gap is direct is judged in the zone of the magnetic cell, which is twice as large as the crystal's primitive cell and folds its bands.", "Spin–orbit coupling, which is left out, splits a partly filled f shell, and may change this gap markedly.", "The remaining notes are on the crystal's structure and ground state.", "Few compounds of Pa have been made, so a missing competing phase is likelier than usual.", "A partly filled 5f shell has several states in r²SCAN, and a calculation can end in one that is up to 0.1 eV per atom above the lowest, with another gap and another ranking of the magnetic orders.", "The ground state's moments on protactinium and plutonium are the spins alone, without the orbital moments that spin–orbit coupling brings. The real moments on protactinium and plutonium, and their order, may be quite different, or they may vanish.", "r²SCAN puts the filled 5f levels of protactinium and plutonium too high and the empty ones too low, so the real gap may be much wider than r²SCAN's.", "r²SCAN+rVV10 can choose the wrong magnetic order, or give one to a crystal that really has none."], "caution": "The crystal's structure or ground state is in some doubt; see the notes after the results.", "values": {"band_gap_eV": 2.05, "gap_type": "indirect, but nearly direct", "least_direct_gap_eV": 2.08, "band_gap_with_spin_orbit_eV": null}, "structure": {"cell": {"a": 7.15, "b": 12.27, "c": 8.065, "beta": 107.34}, "sites": [["Rb", "4g", 0, 0.169, 0], ["Pa", "2c", 0, 0, 0.5], ["Pu", "4h", 0, 0.3343, 0.5], ["S", "4i", 0.259, 0, 0.31], ["S", "8j", 0.2263, 0.1641, 0.6899]], "relaxed_in": "r²SCAN+rVV10", "starting_structure": "a calculated one from the Alexandria database"}, "ground_state": {"method": "r²SCAN+rVV10", "program": "dft", "energy_above_hull_meV_per_atom": 26, "band_gap_eV": 0.16, "band_gap_with_spin_orbit_eV": 0.16, "magnetic_order": "antiferromagnetic", "kind_of_order_is_decided_in_this_method": false}, "notes_on_the_results": {"notes": ["HSE06 with spin–orbit coupling isn't set up here for magnets. The change that the coupling makes in r²SCAN+rVV10 would leave a gap of 2.05 eV, but what it does to this partly filled shell there needn't hold in HSE06.", "The remaining notes are on the crystal's structure and ground state.", "A run with spin–orbit coupling can settle in several states, so it was started both afresh and from the saved density of a run without the coupling. The two ended 4 meV per Pa or Pu atom apart, which is too close to rank. The values with the coupling are those of the start from the density, and the fresh start had a gap of 0.12 eV. The run without the coupling on the same k-mesh was started from the saved density too, since a fresh one doesn't reliably find the ground state. These starts can't rule out a still lower state. Each run that read the density was on the DFT code, and its time includes a repeat of the run that saved it.", "The magnetic order is undecided, since the states that were compared may fill their orbitals differently."]}, "run_times": {"this_property": ["HSE06 single point with band energies, 2 runs (22 atoms, 12 k-points, bands at 7 k-points, spin-polarised): 18 to 20 min each on 32 vCPUs.", "PBEsol+U single point, 2 runs (22 atoms, 4 k-points, spin-polarised): 52 s to 3.5 min each on 4 vCPUs (Intel Xeon).", "PBEsol+U search for the lowest filling of the orbitals (22 atoms, 4 k-points, spin-polarised, light settings): 3.5 min on 4 vCPUs (Intel Xeon).", "Together these used 20 vCPU-hours."]}}